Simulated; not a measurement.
{"material": "amorphous Hf₇₅Al₁₉Si₆ oxide", "family": "amorphous high-κ oxides", "design": {"base": "Hf", "second": "Si", "second_percent": 6, "third": "Al", "third_percent": 19, "fourth": null, "fourth_percent": 0, "nitrogen": 0}, "nominal_atomic_percent": {"Al": 6.54, "Hf": 25.82, "O": 65.58, "Si": 2.07}, "method": "One cell of this glass, which learned potentials quenched from the melt and DFT then relaxed. One cell's values scatter about the glass's. Springs kept the hot anions from pairing. So fast a quench leaves more disorder than a real glass has, and the composition may really crystallise or unmix. VASP then calculated the cells in r²SCAN+rVV10 at one k-point, without spin. A cell counts as relaxed if no force is over 0.15 eV/Å. A learned potential proposes how the ions follow a strain or a field, and directions in which it slides are pinned. That can leave one cell's modulus a fifth too high. The moduli are Voigt's averages, an upper bound. Neighbours are counted within 1.32 times the cation's usual distance to its three nearest anions, and their means are over the cations. The mean bond length averages each kind of bond's median. The formation energy is from the elements' crystals and molecules, whose runs had their own cutoff and k-meshes, with no correction. The electrons' responses are plain r²SCAN's. The spectrum is of independent electrons on a finer mesh, with the empty bands raised by HSE06's shift. Tauc's line is fitted where α is 30,000 to 200,000 per cm, and no gap is given where it ends well below the cells' lowest transitions. The index is at 633 nm, from ε∞ in a finite field, with that spectrum's dispersion.", "check_against_measurements": {"summary": "Against measurements on dense films and bulk glasses of oxides and oxynitrides, this method's mean error, and its root-mean-square error in a change, were: density 1% low and 5% (45 cases); Young's modulus 18% low and 21% (29 cases); index 1% high and 3% (34 cases); dielectric constant κ 3% low and 37% (76 cases); Tauc gap 13% low and 23% (31 cases, and 1 with no value). Over amorphous materials of all sorts, they were 1% high and 2% for 50 bond lengths, and 1% high and 13% for 53 coordination numbers. No formation energy or thermal conductivity was compared.", "properties": {"density": {"bar": "met", "least_change_taken_as_resolved": "12%"}, "Young's modulus": {"bar": "missed, with an error in a change of 21% (23% among films), against a bar of 11% and 64% for predicting no change", "least_change_taken_as_resolved": "26%"}, "refractive index": {"bar": "missed, with an error in a change of 4.1% among films, against a bar of 3.5% and 19% for predicting no change", "least_change_taken_as_resolved": "7%"}, "dielectric constant κ": {"bar": "missed, with an error in a change of 37% (45% among films), against a bar of 15% and 90% for predicting no change", "least_change_taken_as_resolved": "57%"}, "Tauc gap": {"bar": "missed, with an error in a change of 23%, against a bar of 9% and 39% for predicting no change", "least_change_taken_as_resolved": "26%"}, "mean bond length": {"bar": "missed, with an error in a change of 2.7% among films, against a bar of 2% and 22% for predicting no change", "least_change_taken_as_resolved": "4%"}, "mean coordination number": {"bar": "missed, with an error in a change of 13% (15% among films), against a bar of 10% and 69% for predicting no change", "least_change_taken_as_resolved": "17%"}}}, "atoms_in_the_cell": {"Al": 6, "Hf": 26, "O": 65, "Si": 2}, "density_g_per_cm3": 8.231, "mean_coordination": 5.941, "mean_bond_length_angstrom": 2.043, "formation_energy_ev_per_atom": -3.582, "failures": ["It gave no elastic constants. They came out unstable, which this method's noise can cause."], "structure_from_the_learned_potential": {"cubic_cell_side_angstrom": 10.627, "positions_angstrom": {"Al": [[1.193, 10.326, 2.877], [7.85, 7.135, 4.787], [6.363, 4.996, 1.525], [6.018, 4.489, 4.683], [5.108, 8.613, 5.55], [4.928, 2.806, 0.592]], "Hf": [[9.857, 4.678, 1.035], [1.552, 9.061, 5.529], [7.032, 5.453, 7.744], [7.744, 2.114, 2.646], [2.808, 5.839, 4.96], [10.598, 7.563, 3.011], [0.669, 0.361, 8.687], [4.63, 6.452, 9.926], [7.963, 9.657, 3.369], [1.48, 1.836, 0.809], [2.583, 4.972, 1.235], [9.911, 1.132, 5.861], [6.414, 1.176, 5.325], [2.462, 8.877, 0.376], [9.031, 10.108, 0.104], [7.88, 9.166, 7.539], [5.942, 10.309, 0.026], [6.726, 1.951, 8.467], [7.635, 7.486, 0.416], [0.293, 3.059, 3.744], [1.439, 6.531, 8.7], [10.163, 3.551, 8.764], [4.13, 9.325, 8.241], [3.021, 2.724, 5.459], [4.862, 7.198, 2.901], [4.252, 0.199, 3.017]], "O": [[10.485, 5.197, 7.476], [4.214, 8.937, 2.268], [0.656, 10.378, 6.718], [3.066, 6.891, 0.63], [7.075, 9.24, 1.415], [1.83, 4.118, 4.481], [2.538, 10.206, 9.192], [0.58, 1.365, 2.668], [8.372, 0.754, 4.513], [3.184, 2.946, 0.974], [6.49, 3.183, 1.518], [8.0, 3.788, 8.214], [4.961, 1.007, 1.121], [9.55, 9.913, 8.685], [8.03, 5.519, 0.991], [5.435, 2.788, 9.57], [3.38, 7.408, 8.598], [8.767, 0.408, 1.989], [5.462, 0.171, 8.697], [3.187, 3.029, 7.439], [9.417, 3.128, 10.508], [1.216, 1.774, 5.195], [9.438, 8.243, 0.794], [5.098, 10.304, 5.116], [1.195, 8.765, 1.958], [0.294, 0.202, 0.092], [6.657, 6.462, 9.434], [8.557, 6.964, 7.546], [9.621, 2.944, 5.206], [6.93, 5.71, 5.698], [4.627, 8.755, 10.219], [0.35, 5.196, 9.969], [3.309, 9.027, 6.441], [1.418, 7.276, 4.477], [5.833, 6.844, 1.15], [2.487, 10.142, 4.091], [4.329, 4.394, 5.227], [7.55, 0.86, 10.147], [7.451, 8.915, 9.597], [1.092, 8.055, 9.836], [5.819, 2.396, 6.74], [8.559, 7.632, 3.152], [10.017, 1.806, 7.735], [5.011, 5.143, 8.046], [2.562, 5.512, 6.981], [4.228, 7.221, 4.889], [0.552, 7.56, 7.025], [2.537, 0.217, 1.555], [7.67, 0.492, 6.948], [5.888, 8.516, 7.165], [1.148, 2.286, 9.441], [0.554, 5.98, 2.011], [6.385, 0.475, 3.19], [6.811, 2.95, 4.288], [6.332, 8.142, 4.128], [3.35, 5.718, 2.916], [6.116, 5.435, 3.211], [8.225, 8.777, 5.571], [10.533, 9.56, 4.018], [9.192, 3.519, 2.647], [4.172, 1.864, 4.163], [2.914, 4.998, 9.427], [4.763, 4.76, 0.627], [9.528, 6.414, 5.143], [0.993, 3.642, 1.687]], "Si": [[9.937, 6.528, 6.698], [3.495, 4.519, 7.936]]}}, "structure_relaxed_by_dft": {"cubic_cell_side_angstrom": 10.597, "positions_angstrom": {"Al": [[1.181, 10.304, 2.855], [7.817, 7.094, 4.761], [6.345, 4.981, 1.515], [5.991, 4.477, 4.669], [5.099, 8.572, 5.532], [4.903, 2.807, 0.576]], "Hf": [[9.835, 4.651, 1.06], [1.533, 9.039, 5.494], [7.021, 5.423, 7.731], [7.72, 2.092, 2.615], [2.776, 5.823, 4.942], [10.548, 7.562, 2.962], [0.675, 0.347, 8.658], [4.638, 6.445, 9.893], [7.915, 9.623, 3.37], [1.456, 1.856, 0.804], [2.55, 4.975, 1.213], [9.816, 1.116, 5.884], [6.361, 1.205, 5.291], [2.476, 8.874, 0.369], [9.013, 10.08, 0.109], [7.86, 9.135, 7.52], [5.927, 10.275, 0.029], [6.736, 1.948, 8.454], [7.631, 7.456, 0.44], [0.28, 3.034, 3.769], [1.436, 6.519, 8.672], [10.156, 3.53, 8.756], [4.128, 9.299, 8.203], [3.003, 2.714, 5.453], [4.823, 7.169, 2.882], [4.224, 0.208, 2.995]], "O": [[10.461, 5.178, 7.464], [4.218, 8.932, 2.228], [0.622, 10.337, 6.691], [3.07, 6.889, 0.63], [7.06, 9.22, 1.409], [1.813, 4.103, 4.479], [2.552, 10.194, 9.16], [0.562, 1.36, 2.665], [8.31, 0.757, 4.491], [3.166, 2.952, 0.981], [6.464, 3.176, 1.497], [8.001, 3.778, 8.252], [4.938, 1.016, 1.103], [9.516, 9.876, 8.656], [8.009, 5.484, 0.983], [5.399, 2.762, 9.521], [3.37, 7.392, 8.566], [8.757, 0.392, 1.992], [5.482, 0.161, 8.657], [3.178, 3.006, 7.429], [9.456, 3.067, 10.526], [1.2, 1.759, 5.202], [9.442, 8.221, 0.835], [5.103, 10.255, 5.104], [1.22, 8.749, 1.945], [0.302, 0.201, 0.088], [6.671, 6.442, 9.409], [8.536, 6.945, 7.52], [9.562, 2.93, 5.237], [6.908, 5.69, 5.683], [4.627, 8.725, 10.174], [0.366, 5.173, 9.96], [3.283, 9.014, 6.419], [1.403, 7.26, 4.44], [5.826, 6.836, 1.146], [2.479, 10.124, 4.063], [4.305, 4.385, 5.212], [7.537, 0.873, 10.143], [7.442, 8.889, 9.59], [1.094, 8.059, 9.792], [5.849, 2.449, 6.728], [8.502, 7.585, 3.118], [9.966, 1.786, 7.753], [5.006, 5.136, 8.033], [2.557, 5.489, 6.97], [4.192, 7.212, 4.868], [0.558, 7.536, 6.986], [2.526, 0.241, 1.542], [7.667, 0.5, 6.924], [5.873, 8.467, 7.148], [1.176, 2.278, 9.398], [0.566, 5.974, 1.981], [6.352, 0.477, 3.156], [6.783, 2.952, 4.245], [6.303, 8.108, 4.112], [3.329, 5.697, 2.909], [6.087, 5.431, 3.199], [8.201, 8.748, 5.544], [10.489, 9.52, 3.978], [9.16, 3.512, 2.666], [4.209, 1.844, 4.203], [2.907, 4.991, 9.413], [4.757, 4.755, 0.61], [9.499, 6.387, 5.113], [0.99, 3.637, 1.73]], "Si": [[9.912, 6.5, 6.668], [3.494, 4.497, 7.927]]}}, "run_times": ["melt and quench on the learned potential PET-MAD-S 1.6 (with VASP's single points, to correct its pressure), 5 runs (96 to 104 atoms): 5,574 to 7,128 s each on 4 vCPUs (AMD EPYC).", "r²SCAN+rVV10 relaxation in VASP, 6 runs (96 to 104 atoms): 224 to 727 s each on 16 vCPUs (AMD EPYC, Intel Xeon).", "r²SCAN response to a field in VASP, 4 runs (96 to 104 atoms): 964 to 1,831 s each on 16 vCPUs (AMD EPYC, Intel Xeon).", "r²SCAN+rVV10 force constants in VASP, 4 runs (96 to 104 atoms): 486 to 741 s each on 16 vCPUs (AMD EPYC, Intel Xeon).", "r²SCAN+rVV10 elastic constants in VASP, 5 runs (96 to 104 atoms): 764 to 1,827 s each on 16 vCPUs (AMD EPYC, Intel Xeon).", "HSE06 levels in VASP, 4 runs (96 to 104 atoms): 253 to 365 s each on 16 vCPUs (AMD EPYC, Intel Xeon).", "r²SCAN optical spectrum in VASP, 4 runs (96 to 104 atoms): 489 to 596 s each on 16 vCPUs (AMD EPYC, Intel Xeon).", "melt and quench on the learned potential PET-MAD-S 1.6 (99 atoms): 4,615 s on 4 vCPUs (Intel Xeon).", "r²SCAN+rVV10 elastic constants in VASP, with no result: 1,323 s on 16 vCPUs (AMD EPYC)."]}